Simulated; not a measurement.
{"formula": "LaNi2B2C", "space_group": "I4/mmm", "property": "phonon-limited electrical resistivity", "method": {"name": "Harmonic phonons and their coupling to the electrons by linear response in r²SCAN, without spin–orbit coupling, and then the Boltzmann equation, whose result our own script scales to the converged plasma energy", "program": "dft", "known_error": "In our tests it gave 0.35 to 1.6 times the measured resistivities of 37 compounds, and typically 0.85 times."}, "notes": ["The mesh of phonons stands for a supercell 11 Å wide. The electrons' smearing of 0.4 eV, with which the phonons were calculated, can hide a weak charge-density wave. For the sums over the Fermi surface, the phonons and their coupling were interpolated onto a much denser mesh.", "The resistivity that is given without an axis is the inverse of the conductivity's mean over directions, the mean free path is a mean too, and the plasma energy a root mean square.", "In our tests on 20 superconductors, λ in r²SCAN was typically 1.5 times the value inferred from experiment."], "caution": "Some of these results are doubtful; see the notes after them.", "structure": {"cell": {"a": 3.779, "c": 9.775}, "sites": [["La", "2a", 0, 0, 0], ["Ni", "4d", 0, 0.5, 0.25], ["B", "4e", 0, 0, 0.3475], ["C", "2b", 0, 0, 0.5]], "relaxed_in": "r²SCAN", "starting_structure": "a calculated one from the Materials Project"}, "values": {"resistivity_300K_microohm_cm": 17, "resistivity_by_axis_300K_microohm_cm": {"a": 15, "c": 25}, "resistivity_rise_300K_percent_per_K": 0.41, "resistivity_77K_microohm_cm": 2.1, "resistivity_of_8nm_wire_along_best_of_three_axes_300K_microohm_cm": 26, "current_weighted_mean_free_path_300K_nm": 8.2, "drude_lifetime_300K_fs": 14, "electronic_thermal_conductivity_by_wiedemann_franz_300K_W_per_m_K": 43, "plasma_energy_eV": 4.6, "plasma_energy_by_axis_eV": {"a": 4.9, "c": 3.8}, "root_mean_square_fermi_speed_1e6_m_per_s": 0.52, "states_of_both_spins_at_fermi_level_per_eV_per_atom": 0.35, "electron_phonon_coupling_lambda": 0.32, "transport_electron_phonon_coupling": 0.36, "phonon_energy_below_which_half_of_the_transport_coupling_lies_meV": 20, "phonon_energy_below_which_half_of_the_resistivity_at_77K_lies_meV": 17}, "ground_state": {"method": "r²SCAN", "program": "dft", "energy_above_hull_meV_per_atom": 3, "magnetic_order": "none"}, "notes_on_the_results": {"notes": ["In μΩ cm, the resistivity is 1207 times the transport coupling, λ_tr, over the square of the plasma energy in eV, times 0.87 for how fully 300 K excites the phonons, and times 0.95 for the rest: the current favours the states that scatter least, and the bands change within kT of the Fermi level. The rise with temperature and the value at 77 K are by Ziman's formula, which at 77 K lay 10 to 80% above the full Boltzmann equation in our tests.", "The wire is a square one along a, the best of three directions at right angles, whose walls scatter every electron diffusely. Wires in other directions may differ: in our two tests on cubic metals, they gave up to 7% more in NiAl, and about twice as much in ReO₃.", "The mean free path isn't scaled to the converged plasma energy, and its convergence with the mesh for the Fermi surface wasn't checked. With an eighth of the points on the mesh for the Fermi surface, the resistivity comes out 2% lower, and changes by up to 2% along single directions, and the wire's differs by 4%. The full mesh's density of states is within 3% of the converged one. The phonons' own mesh wasn't refined. The phonons were calculated directly at none of the wavevectors that would double the primitive cell, so an instability there could be missed."]}, "run_times": {"this_property": ["r²SCAN single point, 2 runs (6 atoms): 5 s (147 k-points) and 12 s (1,600 k-points) on 4 vCPUs (AMD EPYC).", "r²SCAN relaxation (6 atoms, 512 k-points, 4 steps): 9 s on 4 vCPUs (AMD EPYC).", "r²SCAN DFPT electron–phonon coupling with its ground state, Boltzmann resistivity and Eliashberg equations (6 atoms, 9×9×9 k-mesh, 3×3×3 q-mesh, 22×22×22 fine k- and q-mesh): 31 min on 60 vCPUs (Intel Xeon).", "Together these used 31 vCPU-hours."]}}